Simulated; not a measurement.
{"formula": "BeSe", "space_group": "F-43m", "property": "point defect", "of": {"defect": "interstitial Li"}, "method": {"name": "r²SCAN supercell at one k-point, searched from several starting structures in PBEsol, corrected for its size, and set against HSE06's band edges", "program": "VASP 6.6.1, with our DFT code for the band edges and the permittivity, and pydefect 0.10.1 for the correction", "known_error": "This sort of defect wasn't checked systematically, but donors' levels deeper than 0.1 eV were 0.4 eV from measured ones on average, and anion vacancies' 0.6 eV; formation energies were 0.5 eV off for Schottky and Frenkel pairs, nearly all in halides, and a like calculation of neutral oxygen vacancies was 0.8 eV off."}, "notes": ["Charges from +1 to −1 were calculated, in a supercell of 54 atoms whose images lie 11.0 Å apart. There, at one mean-value k-point, away from Γ, VASP relaxed seven defect structures with PBEsol, and then, with r²SCAN, the best at each charge that the defect held. A relaxation stops, often at its first step in the second functional, once it is predicted to gain under 4 meV more in the first or 8 meV in the second, and that gain is counted. One that runs out of steps may have up to 50 meV left. The size correction (after Kumagai and Oba) uses a static permittivity of 7.5.", "Only the nearest neighbours are listed, so longer bonds may be left out.", "The remaining notes are on the crystal's structure and ground state.", "The gap in r²SCAN is typically 20 to 30% too narrow, by our tests."], "caution": "Some of these results are doubtful; see the notes after them.", "structure": {"cell": {"a": 5.162}, "sites": [["Be", "4a", 0, 0, 0], ["Se", "4c", 0.25, 0.25, 0.25]], "relaxed_in": "r²SCAN", "starting_structure": "a calculated one from the Materials Project"}, "values": {"stable_charges": null, "transition_levels": null, "formation_energy_with_fermi_level_at_valence_band_top_eV": null, "formation_energy_with_fermi_level_in_mid_gap_eV": null}, "ground_state": {"method": "r²SCAN", "program": "our DFT code", "energy_above_hull_meV_per_atom": 0, "magnetic_order": "none"}, "notes_on_the_results": {"notes": ["The band edges are HSE06's, by our DFT code, 3.5 eV apart. Aligned by the mean electrostatic potential, HSE06's valence-band top lies 0.33 eV below r²SCAN's, and its conduction-band bottom 0.04 eV above r²SCAN's, whose gap is 3.12 eV with the supercell's settings. Unless it is said below, a deep level stays put while those edges move, so its depth changes by that edge's shift.", "The defect's levels aren't settled, since at a charge of −1 the whole cell rearranged. Started from the same rearrangement, the perfect supercell gains nothing that matters in PBEsol, so the rearrangement is the defect's own, and reaches too far for this cell.", "The study goes on without counting those runs of the defect, so none of the numbers below is settled. That leaves no calculated state at a charge of −1, though one there may be stable. It may lie far lower, so any formation energy below may be far too high, and any charge beyond those that were calculated is a guess. As the Fermi level rises through the gap, the defect's charge goes from +1 to 0. (+1/0) is shallow: no deeper state of its electron was found, and a hydrogen-like model with a calculated band mass of 0.35 free-electron masses binds it by roughly 0.086 eV.", "At a charge of +1, it has 4 Be at 2.34 to 2.37 Å and 6 Se at 2.58 to 2.61 Å.", "Formation energy, not settled: 1.25 eV with the Fermi level in mid-gap (−0.50 eV at the valence-band top and 2.91 eV at the conduction-band bottom), under the conditions of growth that favour the defect most, with a chemical potential, counted from the element at 0 K, of −1.21 eV for Li, in equilibrium with elemental Be and solid Li₂Se from the Materials Project. Where the energy is below zero, the defect would form until it had moved the Fermi level.", "At a charge of −1 at least one starting structure didn't settle, or rearranged the whole cell, and is left out.", "These further numbers aren't settled. A state at a charge of −1 isn't counted, since the whole cell rearranged. If it is counted, then by r²SCAN's own states, at +1 and −1, (+1/−1) lies 0.22 eV below the conduction-band bottom."]}, "run_times": {"this_property": ["Our DFT code, r²SCAN single point (2 atoms, 7×7×7 k-mesh): 6 s on 4 vCPUs (Intel Xeon).", "Our DFT code, HSE06 single point with band energies (2 atoms, 5×5×5 k-mesh, bands at 2 k-points): 7 s on 16 vCPUs (Intel Xeon).", "Our DFT code, r²SCAN single point with band energies (2 atoms, 8×8×8 k-mesh, bands at 4 k-points): 5 s on 4 vCPUs (Intel Xeon).", "Our DFT code, r²SCAN DFPT Γ-point phonons, permittivity and Born charges with their ground state (2 atoms, 7×7×7 k-mesh, 7×7×7 k-mesh for the density and further k-points of its own for the field's response): 4 s on 4 vCPUs (AMD EPYC).", "pydefect, finite-size charge corrections, 8 runs: 2 to 3 s each on 4 vCPUs (AMD EPYC), summing to 19 s.", "Its runs, timed or not, include those on the perfect crystal, and any on an element, but not those behind its hull of competing phases."]}}